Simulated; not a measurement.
{"material": "Pt on ZnS(110)", "family": "semiconductors under one contact", "design": {"semiconductor": "ZnS", "face": "(110)", "contact": "Pt"}, "name": "Pt on ZnS(110)", "semiconductor": "ZnS", "semiconductor_face": "(110)", "contact": "Pt", "contact_structure": "fcc", "contact_space_group": "Fm-3m", "spin": "none, so any magnetic order is left out", "terminating_element": null, "segregated_element": null, "method": "Periodic cells of alternating semiconductor and contact, each with two interfaces and its own orientation of the contact, which takes the strain. The learned potential PET-MAD chose each cell's endings and arrangement. Our DFT code then relaxed all but the semiconductor's middle in r²SCAN (PAW, 480 eV). A barrier joins r²SCAN's Fermi level to the bulk's HSE06 band edges through the electrostatic potential in that middle, with spin–orbit coupling in the valence edge. It and the interface energy are means of the cell's two interfaces. The interface energy is against the bulk semiconductor and the strained contact, whose strain energy is the learned potential's, at the chemical potentials given, which are in the middle of any range that is left free, and against the pure element for any added atoms. That with no reservoir has each cell at the potentials that favour it least, of those that the two crystals allow. A relaxation has settled once its forces are under 0.12 eV/Å and the next step promises under 0.03 eV, or once they are under 0.35 eV/Å and two steps have gained under 0.03 eV.", "check_against_measurements": {"summary": "The calculated electron barriers were compared with 84 published values, for cleanly laid metals and a few silicides on 16 semiconductors, and their difference between two semiconductors under one contact was 0.42 eV off (root mean square), or 0.38 eV without two partly finished cases. Diamond, SiC, GaN and ZnO were then set aside, as their barriers had been 0.6 to 1.2 eV off in separate checks of changing the contact, and on the other eleven it was 0.30 eV off, against 0.58 eV for predicting none, with barriers that were 0.16 eV too low on average, and nearly 0.4 eV on ZnS, ZnTe and CdTe. The difference between two contacts on one III–V crystal was worse than predicting none, and so was that between two nitrides or other such compounds on Si or Ge. On Ge, counting a later comparison, six of the seven contacts that were calculated under 0.35 eV measure 0.49 to 0.60. The ordered alloys, InAs, GaSb, AlSb, AlP, BP, BAs, BeTe, CdSe, the polar faces of CdS, compound contacts on any of these but Si and Ge, hole barriers, interface energies and the effect of changing the face are unchecked.", "properties": {"electron barrier": {"bar": "missed, with an error in a change of 0.42 eV, against a bar of 0.40 and 1.50 for predicting no change, once two partly finished cases are counted", "least_change_taken_as_resolved": "0.45 eV"}}, "failed": {"a barrier's change between two contacts on one III–V crystal": "an error in a change of 0.22 eV, against a bar of 0.40 and 0.17 for predicting no change", "a barrier's change between two nitrides or other such compounds on Si or Ge": "an error in a change of 0.36 eV, against a bar of 0.40 and 0.26 for predicting no change"}}, "notes": ["every interface is clean and at 0 K; the search lets the outer 3 to 4 Å of each crystal mix, which for a reactive metal can take up most or all of the contact, as that may be only 11 Å thick", "the search is short and can miss the lowest arrangement, and the barriers have no image lowering or band bending", "the k-mesh is shifted to leave out the zone's centre, so states at a band's very edge aren't sampled; a negative barrier means that the Fermi level lies in the band, and its size is rough", "VASP supplied the band edges' small steps from the k-mesh to the true extrema, and the spin–orbit shift"], "caution": "Some of these results are doubtful; see the notes after them.", "electron_barrier_eV": 1.5, "hole_barrier_eV": 1.86, "hse06_band_gap_eV": 3.36, "interface_energy_J_per_m2": 1.0, "interface_energy_with_no_reservoir_J_per_m2": 1.09, "values_are": "means over the cells", "cells_without_a_result": 0, "barrier_standard_error_eV": 0.08, "barrier_standard_error_is": "from these cells' scatter", "chemical_potentials_against_the_elements_eV": {"Zn": -0.98, "S": -0.98, "Pt": 0.0}, "cells": [{"contact_face": "(100)", "contact_strains_percent": [2.6, -3.3], "area_angstrom2": 61.6, "formula": "Pt54S39Zn40", "electron_barrier_eV": 1.43, "hole_barrier_eV": 1.93, "interface_energy_J_per_m2": 1.01, "rough_electron_barriers_at_the_semiconductors_upper_and_lower_faces_from_the_field_in_its_middle_eV": [1.35, 1.51], "k_mesh": [6, 2, 1], "largest_force_eV_per_angstrom": 0.066, "relaxation_settled": true, "thickest_mixed_layer_angstrom": 2.0, "contact_atoms": 54, "contact_atoms_over_3.6_angstrom_from_the_semiconductors": 30, "structure_from_the_learned_potential": {"lattice_angstrom": [[0.0, 5.388, 0.0], [-11.43, 0.0, 0.0], [-2.756, -0.085, 38.71]], "species": ["Pt", "Pt", "Pt", "Pt", "Pt", "Pt", "Pt", "Pt", "Pt", "Pt", "Pt", "Pt", "Zn", "Pt", "Pt", "Pt", "S", "S", "Zn", "Zn", "S", "S", "S", "S", "Zn", "Zn", "Zn", "Zn", "Zn", "Zn", "S", "S", "S", "S", "S", "S", "Zn", "Zn", "Zn", "S", "S", "S", "Zn", "Zn", "Zn", "S", "S", "S", "Zn", "Zn", "Zn", "S", "S", "S", "Zn", "Zn", "Zn", "S", "S", "S", "Zn", "Zn", "Zn", "S", "S", "S", "Zn", "Zn", "Zn", "S", "S", "S", "Zn", "Zn", "Zn", "S", "S", "S", "Zn", "Zn", "Zn", "Zn", "Zn", "S", "S", "Zn", "S", "S", "S", "Zn", "Zn", "Pt", "S", "Pt", "Pt", "Pt", "Pt", "Pt", "Pt", "Zn", "Zn", "Pt", "Pt", "Pt", "Pt", "Pt", "Pt", "Pt", "Pt", "Pt", "Pt", "Pt", "Pt", "Pt", "Pt", "Pt", "Pt", "Pt", "Pt", "Pt", "Pt", "Pt", "Pt", "Pt", "Pt", "Pt", "Pt", "Pt", "Pt", "Pt", "Pt", "Pt", "Pt"], "cartesian_positions_angstrom": [[-4.319, 1.618, -15.417], [-1.464, 4.338, -15.356], [-7.12, 1.621, -15.394], [-7.097, 4.334, -15.39], [-9.968, 4.333, -15.332], [-4.342, 4.331, -15.387], [-9.971, 1.645, -15.261], [-1.482, 1.647, -15.271], [-0.035, 2.987, -13.416], [-8.674, 0.325, -13.349], [-2.749, 0.303, -13.353], [-3.204, 2.914, -13.29], [-5.676, 2.057, -13.286], [-8.13, 2.912, -13.251], [-11.414, 0.334, -13.067], [-5.72, 4.771, -13.058], [-3.858, 4.503, -11.74], [-7.572, 4.535, -11.72], [-9.817, 2.015, -11.647], [-1.597, 1.955, -11.64], [-11.375, 4.133, -11.342], [-5.71, 1.479, -9.698], [-9.543, 1.334, -9.483], [-1.888, 1.323, -9.476], [-3.894, 5.51, -9.467], [-7.534, 5.528, -9.453], [-11.427, 5.387, -9.332], [-5.712, 2.65, -7.717], [-9.494, 2.72, -7.608], [-1.933, 2.72, -7.607], [-7.595, 4.056, -7.658], [-3.83, 4.055, -7.658], [0.001, 3.999, -7.53], [-1.92, 1.348, -5.714], [-9.507, 1.349, -5.715], [-5.714, 1.365, -5.74], [-11.428, 0.031, -5.679], [-7.598, -0.008, -5.726], [-3.83, -0.007, -5.726], [-11.43, 4.041, -3.81], [-7.62, 4.041, -3.81], [-3.81, 4.041, -3.81], [-9.525, 2.694, -3.81], [-5.715, 2.694, -3.81], [-1.905, 2.694, -3.81], [-9.525, 1.347, -1.905], [-5.715, 1.347, -1.905], [-1.905, 1.347, -1.905], [-7.62, 0.0, -1.905], [-3.81, 0.0, -1.905], [-11.43, 0.0, -1.905], [-7.62, 4.041, 0.0], [-3.81, 4.041, 0.0], [-11.43, 4.041, 0.0], [-5.715, 2.694, 0.0], [-1.905, 2.694, 0.0], [-9.525, 2.694, 0.0], [-5.715, 1.347, 1.905], [-1.905, 1.347, 1.905], [-9.525, 1.347, 1.905], [-3.81, 0.0, 1.905], [-11.43, 0.0, 1.905], [-7.62, 0.0, 1.905], [-3.81, 4.041, 3.81], [-11.43, 4.041, 3.81], [-7.62, 4.041, 3.81], [-1.905, 2.694, 3.81], [-9.525, 2.694, 3.81], [-5.715, 2.694, 3.81], [-1.93, 1.346, 5.718], [-9.511, 1.338, 5.703], [-5.709, 1.36, 5.742], [-11.438, 0.026, 5.678], [-7.599, -0.005, 5.715], [-3.826, -0.02, 5.739], [-0.013, 3.974, 7.514], [-7.603, 4.04, 7.637], [-3.828, 4.079, 7.712], [-9.504, 2.708, 7.588], [-1.95, 2.704, 7.616], [-5.705, 2.684, 7.681], [-0.023, 5.328, 9.335], [-7.546, 5.489, 9.439], [-9.557, 1.284, 9.427], [-1.885, 1.3, 9.489], [-3.871, 5.456, 9.618], [-5.713, 1.491, 9.663], [-11.115, 4.12, 11.335], [-7.382, 4.522, 11.64], [-9.723, 1.862, 11.638], [-1.471, 1.846, 11.644], [-7.093, 2.241, 11.739], [-3.866, 4.529, 11.869], [-5.712, 5.32, 13.098], [-11.264, 0.264, 13.081], [-8.527, 0.268, 13.358], [-11.335, 2.924, 13.361], [-2.869, 2.972, 13.373], [-2.633, 0.315, 13.38], [-5.515, 2.701, 13.617], [-8.504, 2.93, 13.703], [-1.366, 1.618, 15.29], [-9.949, 1.528, 15.325], [-7.022, 1.499, 15.373], [-7.044, 4.211, 15.392], [-4.219, 1.516, 15.381], [-9.897, 4.251, 15.371], [-4.258, 4.249, 15.394], [-1.319, 4.309, 15.382], [-8.528, 0.198, 17.378], [-5.604, 0.187, 17.399], [-2.736, 0.231, 17.375], [-11.371, 0.236, 17.37], [-8.499, 2.882, 17.363], [-5.634, 2.873, 17.374], [-2.766, 2.926, 17.372], [-11.348, 2.926, 17.338], [-7.051, 4.238, 19.35], [-4.176, 4.256, 19.365], [-1.345, 4.277, 19.371], [-9.926, 4.255, 19.371], [-7.054, 1.543, 19.354], [-4.159, 1.564, 19.367], [-1.359, 1.587, 19.379], [-9.954, 1.562, 19.356], [-5.596, 2.905, 21.33], [-2.763, 2.93, 21.411], [-11.368, 2.916, 21.345], [-8.484, 2.898, 21.323], [-5.578, 0.211, 21.335], [-2.767, 0.238, 21.406], [-11.384, 0.223, 21.362], [-8.479, 0.207, 21.33]]}, "structure_relaxed_in_r2scan": {"lattice_angstrom": [[0.0, 5.388, 0.0], [-11.43, 0.0, 0.0], [-2.757, -0.102, 38.681]], "species": ["Pt", "Pt", "Pt", "Pt", "Pt", "Pt", "Pt", "Pt", "Pt", "Pt", "Pt", "Pt", "Zn", "Pt", "Pt", "Pt", "S", "S", "Zn", "Zn", "S", "S", "S", "S", "Zn", "Zn", "Zn", "Zn", "Zn", "Zn", "S", "S", "S", "S", "S", "S", "Zn", "Zn", "Zn", "S", "S", "S", "Zn", "Zn", "Zn", "S", "S", "S", "Zn", "Zn", "Zn", "S", "S", "S", "Zn", "Zn", "Zn", "S", "S", "S", "Zn", "Zn", "Zn", "S", "S", "S", "Zn", "Zn", "Zn", "S", "S", "S", "Zn", "Zn", "Zn", "S", "S", "S", "Zn", "Zn", "Zn", "Zn", "Zn", "S", "S", "Zn", "S", "S", "S", "Zn", "Zn", "Pt", "S", "Pt", "Pt", "Pt", "Pt", "Pt", "Pt", "Zn", "Zn", "Pt", "Pt", "Pt", "Pt", "Pt", "Pt", "Pt", "Pt", "Pt", "Pt", "Pt", "Pt", "Pt", "Pt", "Pt", "Pt", "Pt", "Pt", "Pt", "Pt", "Pt", "Pt", "Pt", "Pt", "Pt", "Pt", "Pt", "Pt", "Pt", "Pt", "Pt", "Pt"], "cartesian_positions_angstrom": [[-4.332, 1.624, -15.419], [-1.474, 4.352, -15.352], [-7.102, 1.639, -15.396], [-7.094, 4.355, -15.365], [-9.977, 4.353, -15.314], [-4.342, 4.34, -15.351], [-9.952, 1.669, -15.26], [-1.496, 1.658, -15.284], [-0.061, 3.001, -13.412], [-8.659, 0.339, -13.334], [-2.756, 0.316, -13.342], [-3.197, 2.915, -13.274], [-5.67, 2.002, -13.247], [-8.122, 2.913, -13.251], [-11.415, 0.35, -13.064], [-5.721, 4.751, -13.021], [-3.844, 4.508, -11.75], [-7.589, 4.53, -11.731], [-9.837, 1.99, -11.661], [-1.58, 1.915, -11.636], [-11.352, 4.137, -11.353], [-5.714, 1.469, -9.698], [-9.541, 1.332, -9.466], [-1.897, 1.316, -9.452], [-3.899, 5.502, -9.467], [-7.542, 5.518, -9.457], [-11.43, 5.377, -9.343], [-5.715, 2.636, -7.72], [-9.496, 2.722, -7.606], [-1.932, 2.724, -7.6], [-7.596, 4.05, -7.656], [-3.834, 4.047, -7.655], [0.001, 4.001, -7.529], [-1.923, 1.346, -5.711], [-9.506, 1.347, -5.712], [-5.715, 1.363, -5.736], [-11.428, 0.033, -5.683], [-7.599, -0.01, -5.728], [-3.831, -0.009, -5.729], [-11.43, 4.041, -3.81], [-7.62, 4.041, -3.81], [-3.81, 4.041, -3.81], [-9.525, 2.694, -3.81], [-5.715, 2.694, -3.81], [-1.905, 2.694, -3.81], [-9.525, 1.347, -1.905], [-5.715, 1.347, -1.905], [-1.905, 1.347, -1.905], [-7.62, 0.0, -1.905], [-3.81, 0.0, -1.905], [-11.43, 0.0, -1.905], [-7.62, 4.041, 0.0], [-3.81, 4.041, 0.0], [-11.43, 4.041, 0.0], [-5.715, 2.694, 0.0], [-1.905, 2.694, 0.0], [-9.525, 2.694, 0.0], [-5.715, 1.347, 1.905], [-1.905, 1.347, 1.905], [-9.525, 1.347, 1.905], [-3.81, 0.0, 1.905], [-11.43, 0.0, 1.905], [-7.62, 0.0, 1.905], [-3.81, 4.041, 3.81], [-11.43, 4.041, 3.81], [-7.62, 4.041, 3.81], [-1.905, 2.694, 3.81], [-9.525, 2.694, 3.81], [-5.715, 2.694, 3.81], [-1.93, 1.344, 5.715], [-9.512, 1.338, 5.7], [-5.708, 1.361, 5.74], [-11.437, 0.03, 5.682], [-7.6, -0.003, 5.716], [-3.827, -0.02, 5.743], [-0.014, 3.975, 7.511], [-7.6, 4.041, 7.63], [-3.826, 4.077, 7.711], [-9.501, 2.713, 7.588], [-1.95, 2.705, 7.614], [-5.703, 2.681, 7.685], [-0.03, 5.305, 9.351], [-7.53, 5.49, 9.438], [-9.552, 1.271, 9.399], [-1.885, 1.296, 9.478], [-3.879, 5.467, 9.618], [-5.715, 1.502, 9.666], [-11.065, 4.117, 11.342], [-7.338, 4.56, 11.632], [-9.728, 1.852, 11.622], [-1.444, 1.836, 11.645], [-7.13, 2.29, 11.735], [-3.844, 4.552, 11.887], [-5.695, 5.365, 13.09], [-11.249, 0.273, 13.079], [-8.525, 0.265, 13.33], [-11.319, 2.93, 13.366], [-2.887, 2.977, 13.342], [-2.602, 0.326, 13.373], [-5.558, 2.744, 13.64], [-8.522, 2.931, 13.72], [-1.367, 1.615, 15.305], [-9.937, 1.533, 15.356], [-7.019, 1.497, 15.408], [-7.057, 4.215, 15.401], [-4.233, 1.495, 15.364], [-9.908, 4.266, 15.383], [-4.254, 4.233, 15.394], [-1.317, 4.306, 15.378], [-8.515, 0.195, 17.391], [-5.599, 0.172, 17.414], [-2.752, 0.214, 17.366], [-11.378, 0.234, 17.366], [-8.506, 2.885, 17.379], [-5.623, 2.861, 17.39], [-2.778, 2.907, 17.362], [-11.376, 2.923, 17.343], [-7.052, 4.227, 19.344], [-4.171, 4.242, 19.366], [-1.355, 4.266, 19.37], [-9.942, 4.256, 19.364], [-7.046, 1.53, 19.351], [-4.142, 1.551, 19.374], [-1.374, 1.577, 19.38], [-9.98, 1.564, 19.339], [-5.617, 2.895, 21.314], [-2.765, 2.92, 21.41], [-11.358, 2.916, 21.34], [-8.487, 2.896, 21.296], [-5.594, 0.196, 21.327], [-2.761, 0.231, 21.413], [-11.375, 0.219, 21.353], [-8.487, 0.202, 21.294]]}}, {"contact_face": "(111)", "contact_strains_percent": [-1.3, -3.3], "area_angstrom2": 102.6, "formula": "Pt92S70Zn71", "electron_barrier_eV": 1.66, "hole_barrier_eV": 1.7, "interface_energy_J_per_m2": 0.94, "k_mesh": [6, 2, 1], "largest_force_eV_per_angstrom": 0.066, "relaxation_settled": true, "thickest_mixed_layer_angstrom": 2.2, "contact_atoms": 92, "contact_atoms_over_3.6_angstrom_from_the_semiconductors": 50, "structure_from_the_learned_potential": {"lattice_angstrom": [[0.0, 5.388, 0.0], [-19.049, 0.0, 0.0], [6.825, -0.105, 41.034]], "species": ["Pt", "Pt", "Pt", "Pt", "Pt", "Pt", "Pt", "Pt", "Pt", "Pt", "Pt", "Pt", "Pt", "Pt", "Pt", "Pt", "Pt", "Zn", "Zn", "Pt", "Pt", "Pt", "Pt", "Pt", "Pt", "Pt", "Pt", "Pt", "Pt", "Pt", "Pt", "Pt", "S", "S", "S", "Zn", "Zn", "Zn", "S", "S", "S", "S", "Zn", "S", "Zn", "Zn", "S", "Zn", "S", "Zn", "S", "Zn", "S", "Zn", "S", "S", "S", "Zn", "Zn", "Zn", "Zn", "Zn", "Zn", "Zn", "Zn", "S", "S", "S", "S", "S", "S", "S", "S", "S", "S", "Zn", "Zn", "Zn", "Zn", "Zn", "S", "S", "S", "S", "S", "Zn", "Zn", "Zn", "Zn", "Zn", "S", "S", "S", "S", "S", "Zn", "Zn", "Zn", "Zn", "Zn", "S", "S", "S", "S", "S", "Zn", "Zn", "Zn", "Zn", "Zn", "S", "S", "S", "S", "S", "Zn", "Zn", "Zn", "Zn", "Zn", "S", "S", "S", "S", "S", "Zn", "Zn", "Zn", "Zn", "Zn", "S", "S", "S", "S", "S", "Zn", "Zn", "Zn", "Zn", "Zn", "S", "S", "S", "S", "S", "Zn", "Zn", "Zn", "Zn", "Zn", "Zn", "Zn", "Zn", "Zn", "S", "Zn", "S", "S", "S", "S", "S", "S", "Zn", "Zn", "S", "Zn", "S", "Pt", "S", "Pt", "Pt", "Pt", "Pt", "Pt", "Pt", "Pt", "Pt", "Pt", "Pt", "Pt", "Pt", "Zn", "Zn", "Pt", "Zn", "Pt", "Pt", "Pt", "Pt", "Pt", "Pt", "Pt", "Pt", "Pt", "Pt", "Pt", "Pt", "Pt", "Pt", "Pt", "Pt", "Pt", "Pt", "Pt", "Pt", "Pt", "Pt", "Pt", "Pt", "Pt", "Pt", "Pt", "Pt", "Pt", "Pt", "Pt", "Pt", "Pt", "Pt", "Pt", "Pt", "Pt", "Pt", "Pt", "Pt", "Pt", "Pt", "Pt", "Pt", "Pt", "Pt", "Pt", "Pt"], "cartesian_positions_angstrom": [[-12.036, 4.51, -18.061], [-9.634, 0.474, -18.008], [-12.038, 1.835, -18.067], [-14.447, 0.471, -17.943], [-4.888, 3.188, -17.933], [-4.893, 0.488, -17.918], [-2.526, 1.831, -17.767], [-0.139, 3.164, -17.581], [-9.628, 3.141, -17.935], [-7.261, 1.826, -17.898], [-16.83, 1.82, -17.755], [-2.501, 4.53, -17.668], [-14.432, 3.13, -17.862], [-0.139, 0.492, -17.564], [-16.794, 4.5, -17.641], [-7.25, 4.513, -17.754], [-11.587, 0.514, -15.75], [-4.427, 4.55, -15.632], [-18.734, 4.481, -15.373], [-13.928, 4.546, -15.579], [-4.411, 1.937, -15.532], [-2.032, 3.214, -15.337], [-9.254, 4.55, -15.568], [-16.387, 0.497, -15.383], [-2.172, 0.427, -15.318], [-6.753, 0.495, -15.459], [-11.598, 3.248, -15.552], [-13.892, 1.885, -15.452], [-9.302, 1.885, -15.474], [-6.849, 3.26, -15.314], [-16.376, 3.257, -15.198], [-18.747, 1.708, -14.811], [-1.638, 1.806, -13.58], [-5.876, 1.856, -13.76], [-16.905, 1.81, -13.483], [-15.111, 4.954, -13.363], [-7.913, 4.902, -13.424], [-11.446, 5.31, -13.313], [-13.442, 1.27, -13.206], [-9.497, 1.284, -13.198], [-3.809, 4.148, -11.62], [-0.002, 4.18, -11.571], [-13.374, 2.689, -11.367], [-11.451, 4.001, -11.423], [-1.9, 2.938, -11.308], [-9.527, 2.697, -11.354], [-15.269, 4.022, -11.31], [-5.597, 2.822, -11.338], [-7.606, 3.999, -11.372], [-17.275, 2.857, -11.218], [-1.92, 1.371, -9.585], [-3.796, 5.344, -9.65], [-5.7, 1.338, -9.574], [-0.038, 5.366, -9.603], [-17.176, 1.346, -9.499], [-13.324, 1.342, -9.48], [-9.54, 1.326, -9.492], [-11.439, 5.361, -9.512], [-15.246, 5.44, -9.461], [-7.615, 5.415, -9.51], [-1.919, 2.683, -7.653], [-5.687, 2.689, -7.648], [-17.181, 2.71, -7.598], [-13.342, 2.707, -7.585], [-9.516, 2.697, -7.596], [-3.808, 4.06, -7.666], [-0.025, 4.058, -7.642], [-15.255, 4.043, -7.597], [-7.606, 4.037, -7.626], [-11.428, 4.035, -7.602], [-13.338, 1.343, -5.702], [-9.517, 1.342, -5.707], [-5.709, 1.352, -5.729], [-1.914, 1.356, -5.725], [-17.159, 1.348, -5.708], [-11.427, 0.007, -5.705], [-7.604, -0.002, -5.716], [-3.806, -0.01, -5.734], [-0.02, -0.002, -5.722], [-15.254, 0.009, -5.7], [-11.43, 4.041, -3.81], [-7.62, 4.041, -3.81], [-3.81, 4.041, -3.81], [0.0, 4.041, -3.81], [-15.24, 4.041, -3.81], [-9.525, 2.694, -3.81], [-5.715, 2.694, -3.81], [-1.905, 2.694, -3.81], [-17.144, 2.694, -3.81], [-13.335, 2.694, -3.81], [-9.525, 1.347, -1.905], [-5.715, 1.347, -1.905], [-1.905, 1.347, -1.905], [-17.144, 1.347, -1.905], [-13.335, 1.347, -1.905], [-7.62, 0.0, -1.905], [-3.81, 0.0, -1.905], [0.0, 0.0, -1.905], [-15.24, 0.0, -1.905], [-11.43, 0.0, -1.905], [-7.62, 4.041, 0.0], [-3.81, 4.041, 0.0], [0.0, 4.041, 0.0], [-15.24, 4.041, 0.0], [-11.43, 4.041, 0.0], [-5.715, 2.694, 0.0], [-1.905, 2.694, 0.0], [-17.144, 2.694, 0.0], [-13.335, 2.694, 0.0], [-9.525, 2.694, 0.0], [-5.715, 1.347, 1.905], [-1.905, 1.347, 1.905], [-17.144, 1.347, 1.905], [-13.335, 1.347, 1.905], [-9.525, 1.347, 1.905], [-3.81, 0.0, 1.905], [0.0, 0.0, 1.905], [-15.24, 0.0, 1.905], [-11.43, 0.0, 1.905], [-7.62, 0.0, 1.905], [-3.81, 4.041, 3.81], [0.0, 4.041, 3.81], [-15.24, 4.041, 3.81], [-11.43, 4.041, 3.81], [-7.62, 4.041, 3.81], [-1.905, 2.694, 3.81], [-17.144, 2.694, 3.81], [-13.335, 2.694, 3.81], [-9.525, 2.694, 3.81], [-5.715, 2.694, 3.81], [-1.913, 1.365, 5.739], [-17.158, 1.332, 5.708], [-13.335, 1.332, 5.708], [-9.511, 1.347, 5.706], [-5.698, 1.371, 5.739], [-0.03, -0.006, 5.724], [-15.244, -0.003, 5.704], [-11.422, 0.005, 5.705], [-7.59, 0.015, 5.702], [-3.804, -0.004, 5.723], [-15.221, 3.996, 7.584], [-11.448, 4.028, 7.602], [-7.595, 4.047, 7.606], [-0.015, 4.022, 7.638], [-3.812, 4.077, 7.654], [-9.524, 2.735, 7.579], [-17.151, 2.704, 7.596], [-13.323, 2.642, 7.633], [-5.691, 2.692, 7.685], [-1.926, 2.658, 7.714], [-7.516, 5.537, 9.362], [-0.118, 5.489, 9.42], [-3.773, 0.237, 9.396], [-15.226, 5.354, 9.449], [-9.524, 1.303, 9.416], [-11.409, 5.339, 9.517], [-17.152, 1.263, 9.436], [-13.324, 1.283, 9.543], [-5.713, 1.496, 9.671], [-1.886, 1.469, 9.686], [-15.283, 3.934, 11.285], [-11.435, 3.926, 11.366], [-13.408, 2.492, 11.51], [-9.725, 2.308, 11.432], [-8.01, 4.323, 11.416], [-16.842, 2.14, 11.488], [-3.93, 4.366, 11.481], [-5.946, 3.288, 11.693], [-18.907, 4.464, 11.818], [-3.564, 2.89, 13.193], [-8.335, 0.352, 13.272], [-17.934, 0.478, 13.363], [-8.24, 2.991, 13.404], [-3.778, 0.28, 13.37], [-15.446, 4.494, 13.565], [-10.824, 4.468, 13.597], [-13.134, 0.46, 13.711], [-17.997, 3.104, 13.506], [-15.486, 1.766, 13.62], [-1.359, 4.472, 13.565], [-10.797, 1.746, 13.704], [-1.286, 1.73, 13.668], [-5.97, 1.674, 13.666], [-13.146, 3.122, 13.936], [-6.078, 4.468, 13.854], [-3.147, 1.718, 15.674], [-7.91, 1.69, 15.765], [-17.445, 1.718, 15.784], [-10.267, 0.331, 15.99], [-3.109, 4.398, 15.801], [-15.06, 0.352, 16.014], [-10.255, 3.057, 16.056], [-17.427, 4.42, 15.923], [-5.49, 3.053, 15.905], [-7.889, 4.389, 15.876], [-0.756, 0.38, 15.935], [-5.488, 0.379, 15.889], [-0.755, 3.068, 15.934], [-15.059, 3.066, 16.092], [-12.654, 1.709, 16.251], [-12.655, 4.422, 16.267], [-19.644, 1.726, 18.312], [-19.649, 4.42, 18.394], [-17.264, 0.381, 18.286], [-14.887, 1.718, 18.456], [-17.263, 3.07, 18.298], [-14.893, 4.416, 18.49], [-12.501, 0.373, 18.62], [-10.121, 1.719, 18.448], [-12.503, 3.064, 18.629], [-10.116, 4.415, 18.464], [-7.75, 0.384, 18.253], [-5.366, 1.719, 18.304], [-7.749, 3.065, 18.299], [-5.365, 4.417, 18.299], [-2.977, 0.387, 18.201], [-2.976, 3.072, 18.222], [-19.602, 0.377, 20.746], [-19.603, 3.075, 20.763], [-17.229, 4.423, 20.729], [-14.844, 0.381, 20.871], [-17.219, 1.727, 20.651], [-14.845, 3.081, 20.892], [-12.455, 4.422, 21.012], [-10.079, 0.373, 20.865], [-12.454, 1.726, 21.0], [-10.08, 3.08, 20.905], [-7.711, 4.412, 20.711], [-5.318, 0.369, 20.633], [-7.716, 1.722, 20.702], [-5.319, 3.07, 20.643], [-2.926, 4.412, 20.653], [-2.922, 1.722, 20.627]]}, "structure_relaxed_in_r2scan": {"lattice_angstrom": [[0.0, 5.388, 0.0], [-19.049, 0.0, 0.0], [6.826, -0.1, 40.99]], "species": ["Pt", "Pt", "Pt", "Pt", "Pt", "Pt", "Pt", "Pt", "Pt", "Pt", "Pt", "Pt", "Pt", "Pt", "Pt", "Pt", "Pt", "Zn", "Zn", "Pt", "Pt", "Pt", "Pt", "Pt", "Pt", "Pt", "Pt", "Pt", "Pt", "Pt", "Pt", "Pt", "S", "S", "S", "Zn", "Zn", "Zn", "S", "S", "S", "S", "Zn", "S", "Zn", "Zn", "S", "Zn", "S", "Zn", "S", "Zn", "S", "Zn", "S", "S", "S", "Zn", "Zn", "Zn", "Zn", "Zn", "Zn", "Zn", "Zn", "S", "S", "S", "S", "S", "S", "S", "S", "S", "S", "Zn", "Zn", "Zn", "Zn", "Zn", "S", "S", "S", "S", "S", "Zn", "Zn", "Zn", "Zn", "Zn", "S", "S", "S", "S", "S", "Zn", "Zn", "Zn", "Zn", "Zn", "S", "S", "S", "S", "S", "Zn", "Zn", "Zn", "Zn", "Zn", "S", "S", "S", "S", "S", "Zn", "Zn", "Zn", "Zn", "Zn", "S", "S", "S", "S", "S", "Zn", "Zn", "Zn", "Zn", "Zn", "S", "S", "S", "S", "S", "Zn", "Zn", "Zn", "Zn", "Zn", "S", "S", "S", "S", "S", "Zn", "Zn", "Zn", "Zn", "Zn", "Zn", "Zn", "Zn", "Zn", "S", "Zn", "S", "S", "S", "S", "S", "S", "Zn", "Zn", "S", "Zn", "S", "Pt", "S", "Pt", "Pt", "Pt", "Pt", "Pt", "Pt", "Pt", "Pt", "Pt", "Pt", "Pt", "Pt", "Zn", "Zn", "Pt", "Zn", "Pt", "Pt", "Pt", "Pt", "Pt", "Pt", "Pt", "Pt", "Pt", "Pt", "Pt", "Pt", "Pt", "Pt", "Pt", "Pt", "Pt", "Pt", "Pt", "Pt", "Pt", "Pt", "Pt", "Pt", "Pt", "Pt", "Pt", "Pt", "Pt", "Pt", "Pt", "Pt", "Pt", "Pt", "Pt", "Pt", "Pt", "Pt", "Pt", "Pt", "Pt", "Pt", "Pt", "Pt", "Pt", "Pt", "Pt", "Pt"], "cartesian_positions_angstrom": [[-12.046, 4.477, -18.046], [-9.665, 0.444, -18.005], [-12.04, 1.807, -18.055], [-14.425, 0.44, -17.946], [-4.903, 3.172, -17.931], [-4.905, 0.476, -17.935], [-2.519, 1.809, -17.738], [-0.127, 3.136, -17.516], [-9.659, 3.109, -17.939], [-7.282, 1.808, -17.881], [-16.822, 1.796, -17.731], [-2.505, 4.502, -17.633], [-14.417, 3.088, -17.882], [-0.134, 0.468, -17.545], [-16.758, 4.482, -17.613], [-7.288, 4.496, -17.738], [-11.566, 0.482, -15.77], [-4.446, 4.539, -15.627], [-18.708, 4.522, -15.326], [-13.921, 4.511, -15.591], [-4.397, 1.877, -15.568], [-2.095, 3.214, -15.288], [-9.246, 4.515, -15.544], [-16.407, 0.462, -15.337], [-2.116, 0.412, -15.317], [-6.793, 0.475, -15.459], [-11.585, 3.22, -15.519], [-13.882, 1.842, -15.447], [-9.302, 1.852, -15.455], [-6.852, 3.233, -15.345], [-16.321, 3.214, -15.212], [-18.749, 1.87, -14.786], [-1.645, 1.788, -13.578], [-5.87, 1.839, -13.824], [-16.905, 1.812, -13.5], [-15.045, 4.904, -13.373], [-7.944, 4.883, -13.406], [-11.459, 5.314, -13.338], [-13.441, 1.281, -13.179], [-9.498, 1.286, -13.161], [-3.8, 4.147, -11.634], [0.007, 4.182, -11.571], [-13.357, 2.699, -11.362], [-11.446, 4.023, -11.412], [-1.89, 2.934, -11.313], [-9.536, 2.705, -11.353], [-15.262, 4.024, -11.298], [-5.588, 2.834, -11.308], [-7.597, 3.994, -11.356], [-17.262, 2.853, -11.221], [-1.915, 1.366, -9.588], [-3.787, 5.335, -9.658], [-5.692, 1.331, -9.568], [-0.031, 5.363, -9.606], [-17.171, 1.344, -9.498], [-13.32, 1.35, -9.472], [-9.537, 1.336, -9.481], [-11.436, 5.374, -9.509], [-15.238, 5.449, -9.462], [-7.62, 5.424, -9.507], [-1.914, 2.677, -7.654], [-5.684, 2.689, -7.646], [-17.178, 2.71, -7.602], [-13.34, 2.713, -7.583], [-9.515, 2.703, -7.591], [-3.802, 4.056, -7.669], [-0.024, 4.055, -7.643], [-15.253, 4.044, -7.597], [-7.602, 4.038, -7.624], [-11.425, 4.039, -7.601], [-13.338, 1.343, -5.701], [-9.515, 1.341, -5.704], [-5.706, 1.352, -5.729], [-1.912, 1.353, -5.726], [-17.158, 1.348, -5.71], [-11.426, 0.008, -5.706], [-7.603, -0.002, -5.717], [-3.805, -0.013, -5.739], [-0.017, -0.005, -5.728], [-15.252, 0.008, -5.703], [-11.43, 4.041, -3.81], [-7.62, 4.041, -3.81], [-3.81, 4.041, -3.81], [0.0, 4.041, -3.81], [-15.24, 4.041, -3.81], [-9.525, 2.694, -3.81], [-5.715, 2.694, -3.81], [-1.905, 2.694, -3.81], [-17.144, 2.694, -3.81], [-13.335, 2.694, -3.81], [-9.525, 1.347, -1.905], [-5.715, 1.347, -1.905], [-1.905, 1.347, -1.905], [-17.144, 1.347, -1.905], [-13.335, 1.347, -1.905], [-7.62, 0.0, -1.905], [-3.81, 0.0, -1.905], [0.0, 0.0, -1.905], [-15.24, 0.0, -1.905], [-11.43, 0.0, -1.905], [-7.62, 4.041, 0.0], [-3.81, 4.041, 0.0], [0.0, 4.041, 0.0], [-15.24, 4.041, 0.0], [-11.43, 4.041, 0.0], [-5.715, 2.694, 0.0], [-1.905, 2.694, 0.0], [-17.144, 2.694, 0.0], [-13.335, 2.694, 0.0], [-9.525, 2.694, 0.0], [-5.715, 1.347, 1.905], [-1.905, 1.347, 1.905], [-17.144, 1.347, 1.905], [-13.335, 1.347, 1.905], [-9.525, 1.347, 1.905], [-3.81, 0.0, 1.905], [0.0, 0.0, 1.905], [-15.24, 0.0, 1.905], [-11.43, 0.0, 1.905], [-7.62, 0.0, 1.905], [-3.81, 4.041, 3.81], [0.0, 4.041, 3.81], [-15.24, 4.041, 3.81], [-11.43, 4.041, 3.81], [-7.62, 4.041, 3.81], [-1.905, 2.694, 3.81], [-17.144, 2.694, 3.81], [-13.335, 2.694, 3.81], [-9.525, 2.694, 3.81], [-5.715, 2.694, 3.81], [-1.912, 1.371, 5.746], [-17.159, 1.342, 5.712], [-13.337, 1.344, 5.711], [-9.516, 1.352, 5.707], [-5.695, 1.369, 5.735], [-0.029, -0.001, 5.724], [-15.245, 0.008, 5.699], [-11.428, 0.013, 5.698], [-7.594, 0.023, 5.696], [-3.799, -0.004, 5.724], [-15.225, 4.016, 7.579], [-11.449, 4.04, 7.588], [-7.6, 4.055, 7.598], [-0.02, 4.029, 7.645], [-3.798, 4.084, 7.667], [-9.531, 2.755, 7.574], [-17.146, 2.723, 7.596], [-13.327, 2.666, 7.63], [-5.688, 2.709, 7.668], [-1.924, 2.653, 7.73], [-7.533, 5.54, 9.354], [-0.123, 5.514, 9.4], [-3.768, 0.239, 9.418], [-15.218, 5.376, 9.451], [-9.525, 1.328, 9.406], [-11.416, 5.366, 9.496], [-17.161, 1.275, 9.428], [-13.322, 1.316, 9.533], [-5.719, 1.499, 9.638], [-1.888, 1.483, 9.716], [-15.276, 3.957, 11.26], [-11.417, 3.96, 11.326], [-13.374, 2.545, 11.514], [-9.819, 2.237, 11.46], [-7.956, 4.366, 11.453], [-16.791, 2.139, 11.479], [-3.958, 4.36, 11.522], [-5.958, 3.243, 11.612], [-18.9, 4.461, 11.89], [-3.597, 2.902, 13.249], [-8.343, 0.35, 13.282], [-17.903, 0.464, 13.391], [-8.312, 2.999, 13.37], [-3.777, 0.289, 13.378], [-15.435, 4.458, 13.568], [-10.82, 4.423, 13.589], [-13.132, 0.416, 13.706], [-17.964, 3.091, 13.51], [-15.475, 1.729, 13.601], [-1.36, 4.468, 13.595], [-10.8, 1.697, 13.731], [-1.281, 1.728, 13.67], [-6.026, 1.661, 13.621], [-13.15, 3.077, 13.952], [-6.097, 4.438, 13.792], [-3.128, 1.701, 15.665], [-7.936, 1.672, 15.726], [-17.394, 1.712, 15.769], [-10.274, 0.287, 16.012], [-3.097, 4.385, 15.799], [-15.018, 0.325, 16.033], [-10.268, 3.027, 16.067], [-17.398, 4.411, 15.913], [-5.49, 3.039, 15.842], [-7.891, 4.368, 15.867], [-0.722, 0.376, 15.94], [-5.481, 0.36, 15.839], [-0.726, 3.065, 15.948], [-15.021, 3.041, 16.099], [-12.635, 1.681, 16.251], [-12.645, 4.395, 16.261], [-19.651, 1.711, 18.325], [-19.665, 4.409, 18.393], [-17.271, 0.375, 18.252], [-14.877, 1.694, 18.45], [-17.279, 3.054, 18.262], [-14.901, 4.394, 18.501], [-12.5, 0.353, 18.63], [-10.125, 1.693, 18.442], [-12.503, 3.042, 18.637], [-10.124, 4.387, 18.485], [-7.76, 0.371, 18.22], [-5.371, 1.704, 18.243], [-7.755, 3.045, 18.262], [-5.38, 4.401, 18.237], [-2.985, 0.376, 18.17], [-2.984, 3.053, 18.194], [-19.606, 0.356, 20.753], [-19.612, 3.066, 20.762], [-17.239, 4.408, 20.691], [-14.85, 0.362, 20.868], [-17.222, 1.716, 20.612], [-14.856, 3.071, 20.893], [-12.464, 4.4, 21.021], [-10.093, 0.355, 20.871], [-12.464, 1.709, 21.004], [-10.091, 3.065, 20.909], [-7.726, 4.389, 20.68], [-5.335, 0.345, 20.591], [-7.721, 1.697, 20.642], [-5.335, 3.051, 20.592], [-2.951, 4.387, 20.627], [-2.935, 1.698, 20.58]]}}, {"contact_face": "(110)", "contact_strains_percent": [-3.3, -3.3], "area_angstrom2": 61.6, "formula": "Pt53S39Zn40", "electron_barrier_eV": 1.59, "hole_barrier_eV": 1.77, "interface_energy_J_per_m2": 0.98, "k_mesh": [4, 4, 1], "largest_force_eV_per_angstrom": 0.098, "relaxation_settled": true, "thickest_mixed_layer_angstrom": 0.4, "contact_atoms": 53, "contact_atoms_over_3.6_angstrom_from_the_semiconductors": 30, "structure_from_the_learned_potential": {"lattice_angstrom": [[3.81, 5.388, 0.0], [-7.62, 5.388, 0.0], [-1.422, 3.431, 38.507]], "species": ["Pt", "Pt", "Pt", "Pt", "Pt", "Pt", "Pt", "Pt", "Pt", "Pt", "Pt", "Pt", "Zn", "Pt", "Pt", "Pt", "Pt", "Pt", "Zn", "S", "Zn", "S", "Zn", "S", "S", "S", "S", "Zn", "Zn", "Zn", "Zn", "Zn", "Zn", "S", "S", "S", "S", "S", "S", "Zn", "Zn", "Zn", "S", "S", "S", "Zn", "Zn", "Zn", "S", "S", "S", "Zn", "Zn", "Zn", "S", "S", "S", "Zn", "Zn", "Zn", "S", "S", "S", "Zn", "Zn", "Zn", "S", "S", "S", "Zn", "Zn", "Zn", "S", "S", "S", "Zn", "Zn", "Zn", "S", "S", "S", "Zn", "Zn", "Zn", "Zn", "Zn", "Zn", "S", "S", "S", "S", "S", "Zn", "Zn", "S", "Zn", "Pt", "Pt", "Pt", "Pt", "Pt", "Pt", "Pt", "Pt", "Pt", "Pt", "Pt", "Pt", "Pt", "Pt", "Pt", "Pt", "Pt", "Pt", "Pt", "Pt", "Pt", "Pt", "Pt", "Pt", "Pt", "Pt", "Pt", "Pt", "Pt", "Pt", "Pt", "Pt", "Pt", "Pt", "Pt", "Pt"], "cartesian_positions_angstrom": [[-3.81, 8.096, -16.293], [-6.36, 7.227, -16.255], [2.521, 6.348, -16.208], [0.005, 5.378, -16.188], [-2.527, 4.483, -16.185], [-1.248, 8.992, -16.193], [-3.16, 10.332, -14.833], [1.88, 4.037, -14.753], [-1.903, 6.753, -14.748], [-4.463, 5.952, -14.725], [-0.648, 3.137, -14.626], [0.683, 7.57, -14.614], [-6.357, 7.148, -13.545], [-1.282, 9.02, -13.343], [2.634, 6.202, -13.229], [-2.605, 4.675, -13.216], [-3.904, 8.107, -13.183], [-0.023, 5.401, -13.139], [-1.908, 6.897, -11.993], [-4.06, 10.004, -11.732], [-1.823, 2.532, -11.53], [-3.821, 3.86, -11.39], [-5.607, 8.269, -11.27], [0.02, 4.036, -11.27], [-1.932, 6.71, -9.64], [-5.673, 6.758, -9.53], [1.892, 6.772, -9.464], [-3.809, 5.358, -9.544], [-3.815, 10.863, -9.518], [-0.002, 5.434, -9.42], [-1.911, 8.065, -7.706], [-5.704, 8.096, -7.605], [-1.904, 2.72, -7.582], [-3.795, 9.441, -7.678], [-3.826, 4.034, -7.63], [0.009, 4.043, -7.566], [-1.914, 6.751, -5.752], [-5.71, 6.736, -5.715], [-1.897, 1.345, -5.7], [-3.809, 5.383, -5.722], [-7.613, 5.38, -5.731], [-0.005, 5.41, -5.689], [-3.81, 4.041, -3.81], [-3.81, 9.429, -3.81], [0.0, 4.041, -3.81], [-1.905, 8.082, -3.81], [-5.715, 8.082, -3.81], [-1.905, 2.694, -3.81], [-1.905, 6.735, -1.905], [-5.715, 6.735, -1.905], [-1.905, 1.347, -1.905], [-3.81, 5.388, -1.905], [-3.81, 10.776, -1.905], [0.0, 5.388, -1.905], [-3.81, 4.041, 0.0], [-3.81, 9.429, 0.0], [0.0, 4.041, 0.0], [-1.905, 8.082, 0.0], [-5.715, 8.082, 0.0], [-1.905, 2.694, 0.0], [-1.905, 6.735, 1.905], [-5.715, 6.735, 1.905], [-1.905, 1.347, 1.905], [-3.81, 5.388, 1.905], [-7.62, 5.388, 1.905], [0.0, 5.388, 1.905], [-3.81, 4.041, 3.81], [-3.81, 9.429, 3.81], [0.0, 4.041, 3.81], [-1.905, 8.082, 3.81], [-5.715, 8.082, 3.81], [-1.905, 2.694, 3.81], [-1.914, 6.759, 5.76], [-5.716, 6.727, 5.701], [-1.898, 1.341, 5.707], [-3.804, 5.387, 5.714], [-7.618, 5.372, 5.736], [-0.011, 5.412, 5.689], [-0.001, 4.048, 7.569], [-3.81, 4.025, 7.605], [-3.811, 9.423, 7.68], [-5.723, 8.09, 7.585], [-1.897, 2.701, 7.603], [-1.904, 8.069, 7.726], [-0.025, 5.44, 9.424], [-3.758, 5.364, 9.505], [-3.844, 10.84, 9.52], [-5.685, 6.692, 9.453], [1.884, 6.77, 9.517], [-1.928, 6.745, 9.681], [0.033, 4.019, 11.246], [-3.887, 3.867, 11.297], [-5.732, 8.001, 11.312], [-1.771, 2.517, 11.609], [-4.041, 9.922, 11.809], [-1.743, 7.122, 12.063], [-5.674, 4.345, 12.717], [-0.209, 5.328, 13.13], [-3.991, 7.955, 13.197], [2.411, 6.035, 13.234], [-2.83, 4.357, 13.307], [-6.516, 6.994, 13.452], [0.496, 7.434, 14.613], [-2.052, 6.681, 14.617], [-0.819, 2.985, 14.674], [1.706, 3.878, 14.798], [-4.58, 5.791, 14.798], [-3.31, 10.17, 14.909], [-2.696, 4.328, 16.12], [-0.185, 5.278, 16.164], [-1.384, 8.811, 16.178], [2.359, 6.141, 16.287], [-3.936, 7.953, 16.295], [-6.519, 7.078, 16.354], [-4.585, 5.666, 17.746], [-0.819, 3.05, 17.752], [-3.33, 10.18, 17.793], [-2.054, 6.581, 17.702], [0.46, 7.518, 17.723], [1.729, 3.922, 17.804], [-1.427, 8.832, 19.268], [2.367, 6.174, 19.262], [-3.959, 7.92, 19.272], [-2.709, 4.369, 19.235], [-0.178, 5.288, 19.237], [-6.51, 7.048, 19.294], [-2.062, 6.602, 20.766], [1.75, 3.893, 20.767], [-4.601, 5.701, 20.782], [0.469, 7.523, 20.761], [-0.812, 3.042, 20.752], [-3.316, 10.163, 20.767]]}, "structure_relaxed_in_r2scan": {"lattice_angstrom": [[3.81, 5.388, 0.0], [-7.62, 5.388, 0.0], [-1.413, 3.431, 38.392]], "species": ["Pt", "Pt", "Pt", "Pt", "Pt", "Pt", "Pt", "Pt", "Pt", "Pt", "Pt", "Pt", "Zn", "Pt", "Pt", "Pt", "Pt", "Pt", "Zn", "S", "Zn", "S", "Zn", "S", "S", "S", "S", "Zn", "Zn", "Zn", "Zn", "Zn", "Zn", "S", "S", "S", "S", "S", "S", "Zn", "Zn", "Zn", "S", "S", "S", "Zn", "Zn", "Zn", "S", "S", "S", "Zn", "Zn", "Zn", "S", "S", "S", "Zn", "Zn", "Zn", "S", "S", "S", "Zn", "Zn", "Zn", "S", "S", "S", "Zn", "Zn", "Zn", "S", "S", "S", "Zn", "Zn", "Zn", "S", "S", "S", "Zn", "Zn", "Zn", "Zn", "Zn", "Zn", "S", "S", "S", "S", "S", "Zn", "Zn", "S", "Zn", "Pt", "Pt", "Pt", "Pt", "Pt", "Pt", "Pt", "Pt", "Pt", "Pt", "Pt", "Pt", "Pt", "Pt", "Pt", "Pt", "Pt", "Pt", "Pt", "Pt", "Pt", "Pt", "Pt", "Pt", "Pt", "Pt", "Pt", "Pt", "Pt", "Pt", "Pt", "Pt", "Pt", "Pt", "Pt", "Pt"], "cartesian_positions_angstrom": [[-3.812, 8.116, -16.263], [-6.37, 7.224, -16.241], [2.522, 6.309, -16.185], [-0.005, 5.352, -16.167], [-2.539, 4.469, -16.161], [-1.247, 9.001, -16.188], [-3.166, 10.327, -14.818], [1.874, 4.037, -14.733], [-1.905, 6.76, -14.763], [-4.465, 5.949, -14.724], [-0.642, 3.122, -14.637], [0.679, 7.561, -14.602], [-6.37, 7.145, -13.514], [-1.287, 9.026, -13.306], [2.615, 6.199, -13.224], [-2.596, 4.622, -13.249], [-3.904, 8.129, -13.189], [-0.03, 5.399, -13.126], [-1.938, 6.857, -12.032], [-4.057, 10.03, -11.736], [-1.806, 2.527, -11.517], [-3.795, 3.871, -11.395], [-5.577, 8.285, -11.255], [0.036, 4.028, -11.268], [-1.928, 6.711, -9.641], [-5.674, 6.76, -9.522], [1.894, 6.77, -9.446], [-3.812, 5.364, -9.558], [-3.817, 10.862, -9.517], [-0.001, 5.43, -9.434], [-1.908, 8.067, -7.711], [-5.705, 8.096, -7.604], [-1.903, 2.723, -7.578], [-3.794, 9.44, -7.674], [-3.825, 4.038, -7.634], [0.009, 4.045, -7.566], [-1.914, 6.754, -5.754], [-5.709, 6.735, -5.714], [-1.898, 1.344, -5.697], [-3.808, 5.384, -5.725], [-7.613, 5.38, -5.731], [-0.006, 5.411, -5.692], [-3.81, 4.041, -3.81], [-3.81, 9.429, -3.81], [0.0, 4.041, -3.81], [-1.905, 8.082, -3.81], [-5.715, 8.082, -3.81], [-1.905, 2.694, -3.81], [-1.905, 6.735, -1.905], [-5.715, 6.735, -1.905], [-1.905, 1.347, -1.905], [-3.81, 5.388, -1.905], [-3.81, 10.776, -1.905], [0.0, 5.388, -1.905], [-3.81, 4.041, 0.0], [-3.81, 9.429, 0.0], [0.0, 4.041, 0.0], [-1.905, 8.082, 0.0], [-5.715, 8.082, 0.0], [-1.905, 2.694, 0.0], [-1.905, 6.735, 1.905], [-5.715, 6.735, 1.905], [-1.905, 1.347, 1.905], [-3.81, 5.388, 1.905], [-7.62, 5.388, 1.905], [0.0, 5.388, 1.905], [-3.81, 4.041, 3.81], [-3.81, 9.429, 3.81], [0.0, 4.041, 3.81], [-1.905, 8.082, 3.81], [-5.715, 8.082, 3.81], [-1.905, 2.694, 3.81], [-1.914, 6.764, 5.76], [-5.716, 6.727, 5.704], [-1.898, 1.345, 5.71], [-3.803, 5.389, 5.718], [-7.62, 5.374, 5.735], [-0.011, 5.415, 5.69], [0.001, 4.058, 7.572], [-3.808, 4.038, 7.617], [-3.816, 9.424, 7.675], [-5.729, 8.092, 7.589], [-1.896, 2.71, 7.609], [-1.902, 8.079, 7.725], [-0.022, 5.454, 9.432], [-3.747, 5.388, 9.519], [-3.86, 10.843, 9.515], [-5.694, 6.691, 9.45], [1.883, 6.789, 9.52], [-1.919, 6.767, 9.678], [0.04, 4.033, 11.237], [-3.886, 3.906, 11.324], [-5.767, 7.958, 11.35], [-1.74, 2.513, 11.638], [-4.069, 9.932, 11.824], [-1.739, 7.148, 12.104], [-5.707, 4.44, 12.646], [-0.201, 5.314, 13.146], [-3.978, 7.971, 13.21], [2.428, 6.016, 13.248], [-2.819, 4.319, 13.315], [-6.504, 6.99, 13.508], [0.49, 7.424, 14.625], [-2.065, 6.661, 14.652], [-0.809, 2.99, 14.693], [1.727, 3.887, 14.838], [-4.577, 5.752, 14.818], [-3.3, 10.156, 14.932], [-2.696, 4.319, 16.144], [-0.188, 5.271, 16.179], [-1.381, 8.798, 16.198], [2.364, 6.143, 16.283], [-3.95, 7.942, 16.3], [-6.519, 7.049, 16.362], [-4.589, 5.653, 17.727], [-0.82, 3.04, 17.706], [-3.333, 10.171, 17.806], [-2.058, 6.588, 17.685], [0.457, 7.519, 17.713], [1.732, 3.919, 17.77], [-1.432, 8.84, 19.24], [2.37, 6.176, 19.221], [-3.96, 7.899, 19.24], [-2.708, 4.37, 19.197], [-0.163, 5.279, 19.178], [-6.513, 7.046, 19.256], [-2.055, 6.58, 20.704], [1.747, 3.897, 20.706], [-4.596, 5.684, 20.75], [0.475, 7.516, 20.692], [-0.805, 3.046, 20.674], [-3.324, 10.164, 20.72]]}}, {"contact_face": "(110)", "contact_strains_percent": [-3.3, -3.3], "area_angstrom2": 41.1, "formula": "Pt38S26Zn26", "electron_barrier_eV": 1.3, "hole_barrier_eV": 2.05, "interface_energy_J_per_m2": 1.08, "k_mesh": [4, 4, 1], "largest_force_eV_per_angstrom": 0.063, "relaxation_settled": true, "thickest_mixed_layer_angstrom": 0.1, "contact_atoms": 38, "contact_atoms_over_3.6_angstrom_from_the_semiconductors": 24, "structure_from_the_learned_potential": {"lattice_angstrom": [[3.81, 5.388, 0.0], [-3.81, 5.388, 0.0], [-0.019, 2.681, 38.645]], "species": ["Pt", "Pt", "Pt", "Pt", "Pt", "Pt", "Pt", "Pt", "Pt", "Pt", "Pt", "Pt", "Zn", "Zn", "Pt", "S", "S", "S", "S", "Zn", "Zn", "Zn", "Zn", "S", "S", "S", "S", "Zn", "Zn", "S", "S", "Zn", "Zn", "S", "S", "Zn", "Zn", "S", "S", "Zn", "Zn", "S", "S", "Zn", "Zn", "S", "S", "Zn", "Zn", "S", "S", "Zn", "Zn", "S", "S", "Zn", "Zn", "Zn", "Zn", "S", "S", "S", "S", "Pt", "Zn", "Zn", "Pt", "Pt", "Pt", "Pt", "Pt", "Pt", "Pt", "Pt", "Pt", "Pt", "Pt", "Pt", "Pt", "Pt", "Pt", "Pt", "Pt", "Pt", "Pt", "Pt", "Pt", "Pt", "Pt", "Pt"], "cartesian_positions_angstrom": [[-0.019, 2.865, -16.304], [-0.02, 8.253, -16.301], [3.789, 5.565, -16.298], [-0.017, 5.565, -16.298], [1.888, 4.214, -14.867], [-1.922, 4.212, -14.863], [-1.925, 6.901, -14.779], [1.89, 6.9, -14.772], [0.014, 8.229, -13.285], [-0.05, 2.841, -13.28], [-0.079, 5.582, -13.24], [-3.768, 5.581, -13.235], [1.888, 6.947, -12.01], [-1.921, 6.971, -11.984], [1.884, 4.244, -11.813], [-0.399, 4.203, -11.408], [0.351, 9.585, -11.4], [1.908, 6.823, -9.597], [-1.9, 6.731, -9.591], [0.046, 5.47, -9.379], [-0.031, 10.865, -9.372], [-1.904, 8.076, -7.67], [1.904, 8.127, -7.651], [0.019, 4.037, -7.598], [-0.017, 9.427, -7.596], [-1.903, 6.74, -5.74], [1.906, 6.758, -5.744], [-3.815, 5.401, -5.693], [0.008, 5.4, -5.695], [0.0, 9.429, -3.81], [0.0, 4.041, -3.81], [1.905, 2.694, -3.81], [1.905, 8.082, -3.81], [-1.905, 6.735, -1.905], [1.905, 6.735, -1.905], [0.0, 0.0, -1.905], [0.0, 5.388, -1.905], [0.0, 9.429, 0.0], [0.0, 4.041, 0.0], [-1.905, 8.082, 0.0], [-1.905, 2.694, 0.0], [-1.905, 6.735, 1.905], [1.905, 6.735, 1.905], [-3.81, 5.388, 1.905], [0.0, 5.388, 1.905], [0.0, 9.429, 3.81], [0.0, 4.041, 3.81], [1.905, 2.694, 3.81], [-1.905, 2.694, 3.81], [-1.904, 6.735, 5.737], [1.903, 6.754, 5.74], [-3.817, 5.398, 5.695], [0.007, 5.395, 5.699], [-0.022, 9.42, 7.592], [0.016, 4.028, 7.598], [1.9, 8.12, 7.648], [-1.907, 8.065, 7.67], [-0.031, 10.862, 9.365], [0.052, 5.451, 9.388], [-1.897, 6.717, 9.588], [1.906, 6.816, 9.594], [0.316, 9.569, 11.393], [-0.43, 4.182, 11.407], [1.852, 4.25, 11.812], [-1.947, 6.965, 11.977], [1.864, 6.942, 12.007], [-3.789, 5.568, 13.224], [-0.116, 5.569, 13.233], [-0.014, 8.214, 13.276], [-0.073, 2.826, 13.282], [1.858, 6.885, 14.764], [-1.953, 6.888, 14.777], [1.862, 4.201, 14.863], [-1.952, 4.197, 14.86], [3.76, 5.552, 16.294], [-0.042, 5.552, 16.294], [-0.046, 2.852, 16.299], [-0.045, 8.24, 16.299], [1.861, 4.203, 17.825], [1.86, 6.901, 17.799], [-1.95, 4.204, 17.842], [-1.95, 6.894, 17.798], [-0.038, 5.55, 19.32], [-0.042, 8.244, 19.322], [3.761, 5.55, 19.322], [-0.044, 2.856, 19.321], [-1.946, 6.897, 20.798], [1.864, 4.2, 20.842], [1.864, 6.897, 20.818], [-1.946, 4.206, 20.844]]}, "structure_relaxed_in_r2scan": {"lattice_angstrom": [[3.81, 5.388, 0.0], [-3.81, 5.388, 0.0], [-0.027, 2.681, 38.539]], "species": ["Pt", "Pt", "Pt", "Pt", "Pt", "Pt", "Pt", "Pt", "Pt", "Pt", "Pt", "Pt", "Zn", "Zn", "Pt", "S", "S", "S", "S", "Zn", "Zn", "Zn", "Zn", "S", "S", "S", "S", "Zn", "Zn", "S", "S", "Zn", "Zn", "S", "S", "Zn", "Zn", "S", "S", "Zn", "Zn", "S", "S", "Zn", "Zn", "S", "S", "Zn", "Zn", "S", "S", "Zn", "Zn", "S", "S", "Zn", "Zn", "Zn", "Zn", "S", "S", "S", "S", "Pt", "Zn", "Zn", "Pt", "Pt", "Pt", "Pt", "Pt", "Pt", "Pt", "Pt", "Pt", "Pt", "Pt", "Pt", "Pt", "Pt", "Pt", "Pt", "Pt", "Pt", "Pt", "Pt", "Pt", "Pt", "Pt", "Pt"], "cartesian_positions_angstrom": [[-0.012, 2.867, -16.302], [-0.023, 8.254, -16.302], [3.795, 5.563, -16.291], [-0.021, 5.562, -16.293], [1.888, 4.21, -14.868], [-1.923, 4.206, -14.859], [-1.922, 6.904, -14.805], [1.886, 6.895, -14.798], [0.042, 8.216, -13.29], [-0.077, 2.827, -13.294], [-0.093, 5.57, -13.266], [-3.751, 5.57, -13.262], [1.889, 6.898, -12.034], [-1.922, 6.972, -11.999], [1.885, 4.206, -11.932], [-0.369, 4.215, -11.404], [0.327, 9.604, -11.398], [1.904, 6.808, -9.581], [-1.903, 6.739, -9.565], [0.03, 5.47, -9.372], [-0.026, 10.866, -9.364], [-1.905, 8.082, -7.668], [1.904, 8.122, -7.66], [0.013, 4.04, -7.579], [-0.014, 9.429, -7.577], [-1.904, 6.747, -5.731], [1.905, 6.76, -5.737], [-3.814, 5.408, -5.693], [0.005, 5.407, -5.694], [0.0, 9.429, -3.81], [0.0, 4.041, -3.81], [1.905, 2.694, -3.81], [1.905, 8.082, -3.81], [-1.905, 6.735, -1.905], [1.905, 6.735, -1.905], [0.0, 0.0, -1.905], [0.0, 5.388, -1.905], [0.0, 9.429, 0.0], [0.0, 4.041, 0.0], [-1.905, 8.082, 0.0], [-1.905, 2.694, 0.0], [-1.905, 6.735, 1.905], [1.905, 6.735, 1.905], [-3.81, 5.388, 1.905], [0.0, 5.388, 1.905], [0.0, 9.429, 3.81], [0.0, 4.041, 3.81], [1.905, 2.694, 3.81], [-1.905, 2.694, 3.81], [-1.905, 6.743, 5.732], [1.904, 6.757, 5.736], [-3.815, 5.406, 5.695], [0.005, 5.403, 5.698], [-0.016, 9.423, 7.578], [0.013, 4.033, 7.583], [1.902, 8.116, 7.661], [-1.906, 8.073, 7.672], [-0.026, 10.861, 9.365], [0.033, 5.456, 9.383], [-1.902, 6.729, 9.572], [1.903, 6.802, 9.582], [0.298, 9.589, 11.401], [-0.398, 4.198, 11.415], [1.856, 4.206, 11.935], [-1.946, 6.962, 12.007], [1.865, 6.893, 12.039], [-3.777, 5.557, 13.267], [-0.117, 5.558, 13.274], [0.01, 8.203, 13.297], [-0.096, 2.814, 13.305], [1.861, 6.881, 14.808], [-1.948, 6.891, 14.816], [1.863, 4.196, 14.883], [-1.949, 4.193, 14.866], [3.768, 5.549, 16.305], [-0.044, 5.549, 16.307], [-0.048, 2.854, 16.316], [-0.039, 8.242, 16.315], [1.862, 4.207, 17.808], [1.862, 6.895, 17.798], [-1.949, 4.206, 17.816], [-1.948, 6.905, 17.784], [-0.053, 5.555, 19.28], [-0.042, 8.249, 19.279], [3.777, 5.555, 19.28], [-0.045, 2.861, 19.279], [-1.949, 6.9, 20.741], [1.861, 4.205, 20.758], [1.862, 6.903, 20.751], [-1.948, 4.204, 20.776]]}}], "notes_on_the_results": {"notes": ["in 2 of its 4 cells the two crystals have mixed, so the interface isn't abrupt: the barrier there is that of the mixed layer found, and not of the contact's own crystal and face, and the interface energy includes the heat of that reaction, as far as this thin cell and short search let it go", "the search could add or remove atoms at the chemical potentials given, as if from a reservoir, and the interface energy includes what that gained; had the two crystals been their only source, with pure elements left over, the same cells would give 1.09 J/m², or less if those elements reacted in turn", "the calculated gap is 0.2 to 0.4 eV narrower than the measured one"]}, "run_times": ["structure search with the learned potential PET-MAD, 6 runs (90 to 247 atoms): 477 to 1,376 s each on 16 vCPUs (AMD EPYC).", "r²SCAN relaxation in our DFT code, 3 runs (90 to 133 atoms): 81 to 170 s each on 16 vCPUs (AMD EPYC, Intel Xeon).", "r²SCAN single point in our DFT code (133 atoms): 1,002 s on 16 vCPUs (Intel Xeon).", "r²SCAN relaxation in our DFT code (233 atoms): 1,422 s on 60 vCPUs (AMD EPYC).", "r²SCAN single point in our DFT code (233 atoms): 258 s on 60 vCPUs (AMD EPYC).", "r²SCAN single point in our DFT code, 2 runs (90 to 132 atoms): 223 to 414 s each on 16 vCPUs (Intel Xeon)."]}